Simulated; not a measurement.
{"formula": "Cu3OF5", "space_group": "P-1", "property": "orbital make-up of the electronic states", "method": {"name": "r²SCAN, with Löwdin's projections of the states", "program": "our DFT code", "known_error": "In our tests on 61 crystals, our DFT code and VASP agreed within 0.05 eV on a centre and 1 point on a share nine times in ten, but another choice of orbitals often changes a share by 10 to 60% of itself, and typically moves a centre by 0.1 eV, or by 0.3 for an early metal's d and 0.7 for a metal's p."}, "notes": ["Our DFT code projects the states on free atoms' orbitals, made orthogonal by Löwdin's method, and our own script averages over energy, so counts and shares are approximate.", "A shell's centre is the mean energy of the middle 80% of its filled states, over all its element's atoms, and its marks are the means around their 10% and 90% points. Its count includes its share of the bonds, so a formally empty shell has one too.", "What a shell has below the lowest energy that is counted, as in the 2s bands of N, O and F, is left out, so its count can be short.", "Energies are from the Fermi level, and states are counted down to −12 eV. A shell may have gaps between its marks, so its centre is a mean and needn't be a level. Weight in a distant band can pull a mark far out, and the centre too.", "Densities of states are of both spins, and are converged to about 5%, except beside narrow peaks and in dips. Those at the Fermi level are averaged over about 0.1 eV, so beside a steep edge they take in its tail.", "The rest of the states lies in shells that aren't named, such as most elements' outer s, or in no orbital, as between the atoms. Most metals' empty p shells aren't projected on, so their neighbours' counts and shares take in part of that weight.", "The remaining notes are on the crystal's structure and ground state.", "Without a U, r²SCAN can turn an insulating oxide or halide with moments into a metal.", "r²SCAN can give a metal moments that are too large, or that the real one lacks, and can choose the wrong order."], "caution": "The crystal's structure or ground state is in some doubt; see the notes after the results.", "structure": {"cell": {"a": 4.723, "b": 5.601, "c": 7.482, "alpha": 87.26, "beta": 91.62, "gamma": 93.14}, "sites": [["Cu", "1a", 0, 0, 0], ["Cu", "1e", 0.5, 0.5, 0], ["Cu", "2i", 0.0147, 0.3643, 0.6781], ["Cu", "2i", 0.4824, 0.8325, 0.6666], ["O", "2i", 0.3339, 0.5436, 0.771], ["F", "2i", 0.1885, 0.646, 0.1026], ["F", "2i", 0.1703, 0.0625, 0.7677], ["F", "2i", 0.1711, 0.3615, 0.4375], ["F", "2i", 0.3138, 0.8603, 0.4267], ["F", "2i", 0.3177, 0.1463, 0.1066]], "relaxed_in": "r²SCAN", "starting_structure": "a calculated one from the Materials Project"}, "values": {"filled_shells": {"Cu 3d": {"electrons_per_atom": 9.0, "centre_eV": -2.75, "lower_mark_eV": -5.7, "upper_mark_eV": -0.9}, "O 2p": {"electrons_per_atom": 5.0, "centre_eV": -2.86, "lower_mark_eV": -5.9, "upper_mark_eV": -0.4}, "F 2p": {"electrons_per_atom": 5.7, "centre_eV": -4.73, "lower_mark_eV": -6.7, "upper_mark_eV": -2.2}}, "states_at_the_fermi_level_per_eV_per_atom": 0.15, "mean_states_per_eV_per_atom_in_ranges_from_the_fermi_level": {"−1.5 to 0 eV": 0.66, "−0.3 to 0 eV": 0.3, "0 to 0.3 eV": 0.17, "0 to 1.5 eV": 0.29}, "shares_at_the_fermi_level_percent": {"O 2p": 46, "Cu 3d": 42, "F 2p": 10, "the rest": 2}, "states_at_the_fermi_level_per_eV_per_atom_of_its_element": {"Cu 3d": 0.18, "O 2p": 0.6, "F 2p": 0.026}}, "ground_state": {"method": "r²SCAN", "program": "our DFT code", "energy_above_hull_meV_per_atom": 79, "magnetic_order": "ferrimagnetic", "kind_of_order_is_decided_in_this_method": false}, "notes_on_the_results": {"notes": ["Within 1.5 eV of the Fermi level the density of states, per eV and atom and averaged over about 0.1 eV, is highest (1.28) at −1.40 eV. Within 1.5 eV of the Fermi level it is lowest (0.11) at +0.90 eV.", "The remaining notes are on the crystal's structure and ground state.", "Another structure of this formula, one from the Materials Project in space group P-1 too but with its atoms arranged differently, lies 8 meV per atom below the crystal.", "The magnetic order is undecided, since the lowest states are too close to rank with confidence."]}, "run_times": {"this_property": ["Our DFT code, r²SCAN single point with density of states (18 atoms, 280 k-points, 1,512-point k-mesh for the density of states, spin-polarised): 4.1 min on 16 vCPUs (AMD EPYC)."]}}